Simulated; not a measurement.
{"formula": "TaW3", "space_group": "Fm-3m", "property": "relaxed structure and formation energy", "method": {"name": "r²SCAN", "program": "dft", "known_error": "On alloys and other crystals with few anions or none in our tests, it missed measured formation enthalpies by 0.05 eV per atom and volumes by 1.5% on average. Its competing phases and elements may have used one too. Put on one zero, their energies agreed within 0.13 meV per atom in nine of ten, but about one magnetic run in fifty ended in another state."}, "notes": ["A learned potential took the relaxation's first steps, and DFT finished it. No distortion of lower symmetry was looked for, except any that an order of spins or orbitals brings, so the crystal may be unstable against one.", "The values with spin–orbit coupling rest on a further run, with no atom moved. All the others leave it out.", "The hull is built from a list of measured and predicted phases of these elements, in the same method. Most of those were relaxed by a learned potential and then loosely by DFT, which in a few left the potential's cell as it was.", "In our tests the cohesive energies of 22 transition metals missed by 0.4 eV per atom on average, and a compound carries its elements' errors in proportion.", "The states at the Fermi level are averaged over about 0.1 eV.", "A label such as W1 counts that element's sites, in the structure's order.", "The formation energy is relative to bcc Ta and bcc W.", "The relaxed crystal is itself among the listed phases, one from the Materials Project."], "structure": {"cell": {"a": 6.39}, "sites": [["Ta", "4a", 0, 0, 0], ["W", "4b", 0.5, 0.5, 0.5], ["W", "8c", 0.25, 0.25, 0.25]], "relaxed_in": "r²SCAN", "before_relaxation": {"source": "an ordered model of a disordered alloy, made by putting other elements into a structure from the Materials Project or the Crystallography Open Database and relaxing it with the learned potential PET-OMat", "space_group": "Fm-3m", "cell": {"a": 6.425}, "sites": [["Ta", "4a", 0, 0, 0], ["W", "4b", 0.5, 0.5, 0.5], ["W", "8c", 0.25, 0.25, 0.25]]}}, "values": {"formation_energy_eV_per_atom": -0.091, "energy_above_hull_meV_per_atom": 6, "cohesive_energy_eV_per_atom": 8.06, "band_gap_eV": 0.0, "states_at_fermi_level_per_eV_per_atom": 0.4, "unenhanced_sommerfeld_coefficient_mJ_per_K2_per_mol_of_atoms": 0.94, "density_g_per_cm3": 18.65, "volume_Å3_per_atom": 16.31, "magnetic_order": "none", "formation_energy_with_spin_orbit_eV_per_atom": -0.09, "band_gap_with_spin_orbit_eV": 0.0, "states_at_fermi_level_with_spin_orbit_per_eV_per_atom": 0.38, "dimensions_of_bonding": 3, "is_polar": false, "nearest_neighbours_Å": {"Ta–W": 2.77, "W–W": 2.77}, "neighbours": {"Ta": "14 W (8 at 2.77 and 6 at 3.19 Å)", "W1": "8 W at 2.77 Å and 6 Ta at 3.19 Å", "W2": "10 W (4 at 2.77 and 6 at 3.19 Å) and 4 Ta at 2.77 Å"}, "lowest_mixture_of_other_formulas": [{"formula": "TaW5", "space_group": "Cmmm", "share_of_atoms": 0.5, "formation_energy_eV_per_atom": -0.076, "structure_is_from": "Alexandria"}, {"formula": "TaW2", "space_group": "I4/mmm", "share_of_atoms": 0.5, "formation_energy_eV_per_atom": -0.119, "structure_is_from": "OQMD"}], "energy_above_that_mixture_meV_per_atom": 6}, "notes_on_the_results": {"notes": ["Another structure of this formula, one from OQMD in space group Immm, lies 1 meV per atom below the crystal, which counts as a tie, and has nearly the same volume.", "No lower state came from starting with parallel spins."]}, "run_times": {"relaxation_and_ground_state": ["The learned potential PET-MAD, first guess at the structure, which DFT may not use (4 atoms): 10 s on 4 vCPUs (Intel Xeon).", "r²SCAN single point, 4 runs (4 atoms): from 3 s (5×5×5 k-mesh, spin-polarised) to 5 s (8×8×8 k-mesh, spin-polarised, light settings) on 4 vCPUs (AMD EPYC), summing to 17 s.", "r²SCAN relaxation, 2 runs (4 atoms): 6 s (8×8×8 k-mesh, 5 steps) and 6 s (15×15×15 k-mesh, 2 steps) on 4 vCPUs (AMD EPYC).", "r²SCAN single point with band energies (4 atoms, 9×9×9 k-mesh, bands at 132 k-points): 6 s on 4 vCPUs (AMD EPYC).", "r²SCAN single point with density of states (4 atoms, 13×13×13 k-mesh): 4 s on 4 vCPUs (AMD EPYC).", "r²SCAN+SOC single point with density of states (4 atoms, 13×13×13 k-mesh): 6 s on 16 vCPUs (AMD EPYC).", "Together these used 4.9 vCPU-minutes."]}}